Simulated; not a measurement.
{"material": "TaC on Ge(111)", "family": "metallic compounds on silicon and germanium", "design": {"semiconductor": "Ge", "face": "(111)", "contact": "TaC"}, "name": "TaC on Ge(111)", "semiconductor": "Ge", "semiconductor_face": "(111)", "contact": "TaC", "contact_structure": "rock salt", "contact_space_group": "Fm-3m", "spin": "none, so any magnetic order is left out", "terminating_element": null, "segregated_element": null, "method": "Periodic cells of alternating semiconductor and contact, each with two interfaces and its own orientation of the contact, which takes the strain. The learned potential PET-MAD chose each cell's endings and arrangement. Our DFT code then relaxed all but the semiconductor's middle in r²SCAN (PAW, 480 eV). A barrier joins r²SCAN's Fermi level to the bulk's HSE06 band edges through the electrostatic potential in that middle, with spin–orbit coupling in the valence edge. It and the interface energy are means of the cell's two interfaces. The interface energy is against the bulk semiconductor and the strained contact, whose strain energy is the learned potential's, at the chemical potentials given, which are in the middle of any range that is left free, and against the pure element for any added atoms. That with no reservoir has each cell at the potentials that favour it least, of those that the two crystals allow. A relaxation has settled once its forces are under 0.12 eV/Å and the next step promises under 0.03 eV, or once they are under 0.35 eV/Å and two steps have gained under 0.03 eV.", "check_against_measurements": {"summary": "This method failed its comparison with measurements on such contacts. Against published barriers of 12 compound contacts on Si and Ge, half of them sputtered nitrides and most with one reading, it was 0.30 eV off (root mean square). The difference between two contacts was 0.36 eV off, which is worse than the 0.26 eV of predicting none, and had the right sign in only 7 of 18 pairs that differ by 0.2 eV or more. Three of the nitrides, including the worst miss, had an amorphous layer at the interface, which the calculation lacks, but it fails without them too. SiGe and interface energies are unchecked. So these values are this method's, and aren't known to be a real contact's.", "properties": {}}, "known_limit": "In the comparison with measurements, six of the seven contacts on Ge whose electron barriers were calculated under 0.35 eV measure 0.49 to 0.60 eV. So a low calculated electron barrier on Ge, or a high one for holes, is probably not a real contact's.", "notes": ["every interface is clean and at 0 K; the search lets the outer 3 to 4 Å of each crystal mix, which for a reactive metal can take up most or all of the contact, as that may be only 11 Å thick", "the search is short and can miss the lowest arrangement, and the barriers have no image lowering or band bending", "the k-mesh is shifted to leave out the zone's centre, so states at a band's very edge aren't sampled; a negative barrier means that the Fermi level lies in the band, and its size is rough", "VASP supplied the band edges' small steps from the k-mesh to the true extrema, and the spin–orbit shift"], "electron_barrier_eV": 0.51, "hole_barrier_eV": 0.14, "hse06_band_gap_eV": 0.65, "interface_energy_J_per_m2": 1.3, "interface_energy_with_no_reservoir_J_per_m2": 2.05, "values_are": "means over the cells", "cells_without_a_result": 0, "barrier_standard_error_eV": 0.08, "barrier_standard_error_is": "from the 0.14 eV by which such a contact's cells usually scatter", "chemical_potentials_against_the_elements_eV": {"Ge": 0.0, "Ta": -0.74, "C": -0.74}, "cells": [{"contact_face": "(111)", "contact_strains_percent": [-2.9, -2.9], "area_angstrom2": 97.6, "formula": "C60Ge108Ta72", "electron_barrier_eV": 0.48, "hole_barrier_eV": 0.18, "interface_energy_J_per_m2": 1.21, "k_mesh": [4, 4, 1], "largest_force_eV_per_angstrom": 0.093, "relaxation_settled": true, "thickest_mixed_layer_angstrom": 0.0, "contact_atoms": 132, "contact_atoms_over_3.6_angstrom_from_the_semiconductors": 108, "structure_from_the_learned_potential": {"lattice_angstrom": [[-2.007, 10.427, 0.0], [-8.027, -6.951, 0.0], [-1.958, 2.352, 39.566]], "species": ["Ta", "Ta", "Ta", "Ta", "Ta", "Ta", "Ta", "Ta", "Ta", "Ta", "Ta", "Ta", "C", "C", "C", "C", "C", "C", "C", "C", "C", "C", "C", "C", "Ta", "Ta", "Ta", "Ta", "Ta", "Ta", "Ta", "Ta", "Ta", "Ta", "Ta", "Ta", "Ge", "Ge", "Ge", "Ge", "Ge", "Ge", "Ge", "Ge", "Ge", "Ge", "Ge", "Ge", "Ge", "Ge", "Ge", "Ge", "Ge", "Ge", "Ge", "Ge", "Ge", "Ge", "Ge", "Ge", "Ge", "Ge", "Ge", "Ge", "Ge", "Ge", "Ge", "Ge", "Ge", "Ge", "Ge", "Ge", "Ge", "Ge", "Ge", "Ge", "Ge", "Ge", "Ge", "Ge", "Ge", "Ge", "Ge", "Ge", "Ge", "Ge", "Ge", "Ge", "Ge", "Ge", "Ge", "Ge", "Ge", "Ge", "Ge", "Ge", "Ge", "Ge", "Ge", "Ge", "Ge", "Ge", "Ge", "Ge", "Ge", "Ge", "Ge", "Ge", "Ge", "Ge", "Ge", "Ge", "Ge", "Ge", "Ge", "Ge", "Ge", "Ge", "Ge", "Ge", "Ge", "Ge", "Ge", "Ge", "Ge", "Ge", "Ge", "Ge", "Ge", "Ge", "Ge", "Ge", "Ge", "Ge", "Ge", "Ge", "Ge", "Ge", "Ge", "Ge", "Ge", "Ge", "Ge", "Ge", "Ta", "Ta", "Ta", "Ta", "Ta", "Ta", "Ta", "Ta", "Ta", "Ta", "Ta", "Ta", "C", "C", "C", "C", "C", "C", "C", "C", "C", "C", "C", "C", "Ta", "Ta", "Ta", "Ta", "Ta", "Ta", "Ta", "Ta", "Ta", "Ta", "Ta", "Ta", "C", "C", "C", "C", "C", "C", "C", "C", "C", "C", "C", "C", "Ta", "Ta", "Ta", "Ta", "Ta", "Ta", "Ta", "Ta", "Ta", "Ta", "Ta", "Ta", "C", "C", "C", "C", "C", "C", "C", "C", "C", "C", "C", "C", "Ta", "Ta", "Ta", "Ta", "Ta", "Ta", "Ta", "Ta", "Ta", "Ta", "Ta", "Ta", "C", "C", "C", "C", "C", "C", "C", "C", "C", "C", "C", "C"], "cartesian_positions_angstrom": [[-7.994, 2.322, -15.833], [-5.993, -0.002, -15.817], [-2.978, 8.701, -15.818], [-6.984, 5.212, -15.817], [-3.98, -2.313, -15.827], [-4.959, 2.898, -15.787], [-8.005, -5.765, -15.787], [-9.011, -0.601, -15.786], [-7.015, -2.915, -15.78], [-2.982, 0.613, -15.783], [-3.95, 5.784, -15.783], [-1.972, 3.478, -15.721], [-6.316, 1.742, -14.507], [-9.34, 1.156, -14.508], [-8.331, 4.069, -14.504], [-4.327, -0.559, -14.502], [-5.33, -3.492, -14.502], [-1.316, 0.038, -14.478], [-4.293, 7.539, -14.505], [-7.351, -1.18, -14.478], [-5.288, 4.627, -14.478], [-3.308, 2.338, -14.396], [-8.345, -4.055, -14.389], [-2.297, 5.201, -14.395], [-7.655, 0.587, -13.304], [-9.669, 2.895, -13.302], [-6.665, 3.482, -13.291], [-5.643, -1.747, -13.304], [-5.648, 6.393, -13.312], [-2.661, -1.161, -13.3], [-4.684, 1.154, -13.215], [-6.634, -4.654, -13.202], [-2.637, 6.985, -13.216], [-1.655, 1.72, -13.11], [-3.662, 4.077, -13.114], [-8.641, -2.308, -13.106], [-3.984, -2.318, -11.202], [-7.999, 2.314, -11.138], [-6.746, -2.921, -11.091], [-4.093, 6.022, -11.093], [-7.925, -5.996, -11.095], [-5.2, 2.909, -11.097], [-3.141, 0.376, -11.095], [-6.039, -0.062, -11.108], [-8.869, -0.359, -11.088], [-2.98, 8.754, -11.107], [-6.874, 5.221, -11.102], [-1.98, 3.483, -11.069], [-7.983, -6.823, -8.677], [-5.927, 3.384, -8.696], [-6.116, -3.392, -8.665], [-3.878, 0.05, -8.672], [-4.003, -2.317, -7.889], [-4.02, 6.816, -8.666], [-8.142, -0.031, -8.662], [-2.0, 3.475, -8.592], [-6.012, 1.078, -7.827], [-7.946, 4.674, -7.825], [-2.07, 8.155, -7.824], [-1.943, 1.197, -7.736], [-4.007, 4.562, -7.737], [-8.082, -2.29, -7.736], [-8.027, -2.317, -5.325], [-2.007, 8.11, -5.325], [-6.02, 1.158, -5.325], [-8.027, 4.634, -5.325], [-2.007, 1.158, -5.325], [-4.013, 4.634, -5.325], [-4.013, -2.317, -5.325], [-6.02, -1.158, -4.506], [-8.027, 2.317, -4.506], [-4.013, 2.317, -4.506], [-6.02, 5.793, -4.506], [-8.027, -4.634, -4.506], [-2.007, 5.793, -4.506], [-2.007, -1.158, -4.506], [-6.02, -1.158, -2.048], [-8.027, 2.317, -2.048], [-4.013, 2.317, -2.048], [-6.02, 5.793, -2.048], [-8.027, -4.634, -2.048], [-2.007, 5.793, -2.048], [-2.007, -1.158, -2.048], [-4.013, 0.0, -1.229], [-6.02, 3.476, -1.229], [-2.007, 3.476, -1.229], [-4.013, 6.951, -1.229], [-6.02, -3.476, -1.229], [-8.027, 0.0, -1.229], [-2.007, 10.427, -1.229], [-4.013, 0.0, 1.229], [-6.02, 3.476, 1.229], [-2.007, 3.476, 1.229], [-4.013, 6.951, 1.229], [-6.02, -3.476, 1.229], [-8.027, 0.0, 1.229], [0.0, 0.0, 1.229], [-2.007, 1.158, 2.048], [-4.013, 4.634, 2.048], [-8.027, -2.317, 2.048], [-2.007, 8.11, 2.048], [-4.013, -2.317, 2.048], [-6.02, 1.158, 2.048], [-8.027, 4.634, 2.048], [-2.007, 1.158, 4.506], [-4.013, 4.634, 4.506], [-8.027, -2.317, 4.506], [-2.007, 8.11, 4.506], [-4.013, -2.317, 4.506], [-6.02, 1.158, 4.506], [-8.027, 4.634, 4.506], [-8.027, -4.634, 5.325], [-2.007, 5.793, 5.325], [-6.02, -1.158, 5.325], [-8.027, 2.317, 5.325], [-2.007, -1.158, 5.325], [-4.013, 2.317, 5.325], [-6.02, 5.793, 5.325], [-8.034, -4.578, 7.739], [-2.06, 5.756, 7.737], [-3.951, 2.273, 7.746], [-6.024, -1.081, 7.814], [-6.09, 5.757, 7.824], [-1.962, -1.183, 7.838], [-2.002, 3.475, 8.593], [-6.11, -3.388, 8.653], [-8.023, 2.321, 7.887], [-8.145, -0.047, 8.656], [-5.908, 3.402, 8.659], [0.018, 0.12, 8.682], [-4.048, 6.84, 8.654], [-3.927, 0.031, 8.748], [-1.936, 3.481, 11.07], [-5.859, 0.08, 11.091], [-2.88, 8.646, 11.11], [-6.684, -2.874, 11.082], [-6.988, 5.282, 11.115], [-4.051, 6.06, 11.076], [-7.882, -5.971, 11.087], [-5.22, 2.97, 11.082], [-8.826, -0.341, 11.086], [-2.997, 0.503, 11.099], [-3.958, -2.276, 11.141], [-7.961, 2.348, 11.193], [-8.27, -4.034, 13.112], [-2.262, 5.274, 13.108], [-3.293, 2.358, 13.129], [-7.252, -1.113, 13.206], [-6.291, 1.785, 13.294], [-8.289, 4.078, 13.292], [-1.266, 0.005, 13.224], [-9.27, 1.201, 13.307], [-5.296, 4.695, 13.22], [-4.277, 7.582, 13.295], [-4.271, -0.539, 13.285], [-5.269, -3.444, 13.308], [-8.627, -2.294, 14.39], [-1.605, 1.791, 14.399], [-3.583, 4.099, 14.403], [-2.593, 6.956, 14.474], [-4.584, 1.218, 14.476], [-6.645, -4.591, 14.476], [-6.605, 3.53, 14.496], [-7.601, 0.597, 14.499], [-9.637, 2.932, 14.502], [-5.616, -1.693, 14.5], [-2.595, -1.114, 14.506], [-5.605, 6.402, 14.508], [-1.926, 3.515, 15.724], [-8.948, -0.575, 15.778], [-7.974, -5.746, 15.78], [-4.918, 2.952, 15.782], [-6.972, -2.857, 15.781], [-3.923, 5.808, 15.788], [-2.918, 0.637, 15.787], [-7.946, 2.352, 15.822], [-5.935, 0.041, 15.81], [-2.932, 8.717, 15.814], [-6.952, 5.25, 15.814], [-3.935, -2.278, 15.83], [-9.28, 1.179, 17.123], [-8.294, -4.015, 17.111], [-1.26, 0.032, 17.126], [-4.268, 7.555, 17.134], [-5.279, 4.674, 17.13], [-2.258, 5.238, 17.116], [-3.257, 2.366, 17.112], [-4.257, -0.532, 17.131], [-5.286, -3.433, 17.128], [-8.298, 4.092, 17.124], [-6.266, 1.787, 17.124], [-7.273, -1.12, 17.124], [-2.594, -1.12, 18.479], [-3.599, 4.092, 18.461], [-4.6, 1.203, 18.468], [-5.604, -1.698, 18.474], [-6.616, -4.597, 18.466], [-5.609, 6.409, 18.479], [-6.614, 3.514, 18.476], [-7.61, 0.614, 18.471], [-8.614, -2.282, 18.458], [-1.594, 1.778, 18.455], [-9.622, 2.929, 18.472], [-2.593, 6.982, 18.471], [-2.932, 8.719, 19.786], [-1.927, 3.515, 19.778], [-2.93, 0.625, 19.78], [-3.931, -2.278, 19.788], [-6.95, 5.251, 19.785], [-3.936, 5.828, 19.787], [-4.941, 2.94, 19.783], [-5.936, 0.042, 19.781], [-6.938, -2.86, 19.779], [-7.951, -5.758, 19.776], [-7.954, 2.348, 19.783], [-8.947, -0.548, 19.782], [-4.266, -0.539, 21.092], [-5.273, 4.673, 21.108], [-6.279, 1.775, 21.091], [-7.274, -1.124, 21.091], [-8.279, -4.018, 21.084], [-5.265, -3.44, 21.099], [-8.284, 4.087, 21.089], [-9.289, 1.187, 21.1], [-2.263, 5.249, 21.106], [-3.268, 2.361, 21.095], [-1.261, 0.035, 21.088], [-4.268, 7.564, 21.11], [-2.595, -1.115, 22.44], [-3.603, 4.105, 22.451], [-4.608, 1.212, 22.439], [-5.588, -1.703, 22.441], [-6.596, -4.603, 22.433], [-5.591, 6.406, 22.454], [-6.616, 3.51, 22.438], [-7.622, 0.603, 22.442], [-8.61, -2.284, 22.436], [-1.594, 1.791, 22.432], [-9.632, 2.924, 22.436], [-2.605, 6.976, 22.453]]}, "structure_relaxed_in_r2scan": {"lattice_angstrom": [[-2.007, 10.427, 0.0], [-8.027, -6.951, 0.0], [-1.956, 2.364, 39.528]], "species": ["Ta", "Ta", "Ta", "Ta", "Ta", "Ta", "Ta", "Ta", "Ta", "Ta", "Ta", "Ta", "C", "C", "C", "C", "C", "C", "C", "C", "C", "C", "C", "C", "Ta", "Ta", "Ta", "Ta", "Ta", "Ta", "Ta", "Ta", "Ta", "Ta", "Ta", "Ta", "Ge", "Ge", "Ge", "Ge", "Ge", "Ge", "Ge", "Ge", "Ge", "Ge", "Ge", "Ge", "Ge", "Ge", "Ge", "Ge", "Ge", "Ge", "Ge", "Ge", "Ge", "Ge", "Ge", "Ge", "Ge", "Ge", "Ge", "Ge", "Ge", "Ge", "Ge", "Ge", "Ge", "Ge", "Ge", "Ge", "Ge", "Ge", "Ge", "Ge", "Ge", "Ge", "Ge", "Ge", "Ge", "Ge", "Ge", "Ge", "Ge", "Ge", "Ge", "Ge", "Ge", "Ge", "Ge", "Ge", "Ge", "Ge", "Ge", "Ge", "Ge", "Ge", "Ge", "Ge", "Ge", "Ge", "Ge", "Ge", "Ge", "Ge", "Ge", "Ge", "Ge", "Ge", "Ge", "Ge", "Ge", "Ge", "Ge", "Ge", "Ge", "Ge", "Ge", "Ge", "Ge", "Ge", "Ge", "Ge", "Ge", "Ge", "Ge", "Ge", "Ge", "Ge", "Ge", "Ge", "Ge", "Ge", "Ge", "Ge", "Ge", "Ge", "Ge", "Ge", "Ge", "Ge", "Ge", "Ge", "Ta", "Ta", "Ta", "Ta", "Ta", "Ta", "Ta", "Ta", "Ta", "Ta", "Ta", "Ta", "C", "C", "C", "C", "C", "C", "C", "C", "C", "C", "C", "C", "Ta", "Ta", "Ta", "Ta", "Ta", "Ta", "Ta", "Ta", "Ta", "Ta", "Ta", "Ta", "C", "C", "C", "C", "C", "C", "C", "C", "C", "C", "C", "C", "Ta", "Ta", "Ta", "Ta", "Ta", "Ta", "Ta", "Ta", "Ta", "Ta", "Ta", "Ta", "C", "C", "C", "C", "C", "C", "C", "C", "C", "C", "C", "C", "Ta", "Ta", "Ta", "Ta", "Ta", "Ta", "Ta", "Ta", "Ta", "Ta", "Ta", "Ta", "C", "C", "C", "C", "C", "C", "C", "C", "C", "C", "C", "C"], "cartesian_positions_angstrom": [[-8.002, 2.307, -15.818], [-5.997, -0.01, -15.818], [-2.988, 8.672, -15.82], [-7.003, 5.203, -15.82], [-3.989, -2.328, -15.823], [-4.988, 2.886, -15.796], [-8.011, -5.801, -15.797], [-9.008, -0.6, -15.794], [-7.007, -2.907, -15.795], [-2.988, 0.572, -15.793], [-3.986, 5.777, -15.803], [-1.982, 3.463, -15.754], [-6.332, 1.722, -14.513], [-9.353, 1.147, -14.514], [-8.339, 4.052, -14.513], [-4.34, -0.581, -14.514], [-5.334, -3.501, -14.516], [-1.322, 0.001, -14.504], [-4.315, 7.524, -14.517], [-7.348, -1.181, -14.501], [-5.318, 4.621, -14.502], [-3.323, 2.314, -14.457], [-8.347, -4.068, -14.452], [-2.318, 5.194, -14.455], [-7.681, 0.563, -13.317], [-9.68, 2.892, -13.314], [-6.664, 3.46, -13.314], [-5.666, -1.76, -13.313], [-5.652, 6.365, -13.32], [-2.664, -1.163, -13.316], [-4.682, 1.132, -13.262], [-6.648, -4.65, -13.262], [-2.668, 6.958, -13.259], [-1.66, 1.723, -13.207], [-3.67, 4.046, -13.204], [-8.675, -2.325, -13.206], [-3.997, -2.327, -11.122], [-8.005, 2.317, -11.097], [-6.793, -2.975, -11.098], [-4.078, 5.996, -11.096], [-7.907, -5.97, -11.089], [-5.211, 2.876, -11.077], [-3.152, 0.41, -11.104], [-6.088, -0.099, -11.071], [-8.917, -0.38, -11.083], [-3.025, 8.802, -11.079], [-6.856, 5.18, -11.072], [-1.995, 3.474, -11.098], [-8.015, -6.87, -8.675], [-5.965, 3.433, -8.672], [-6.076, -3.418, -8.675], [-3.947, 0.019, -8.683], [-4.013, -2.316, -7.855], [-4.034, 6.882, -8.678], [-8.099, -0.024, -8.669], [-2.011, 3.474, -8.598], [-6.017, 1.117, -7.822], [-7.991, 4.66, -7.822], [-2.044, 8.134, -7.823], [-1.986, 1.17, -7.758], [-4.01, 4.609, -7.756], [-8.054, -2.305, -7.756], [-8.027, -2.317, -5.325], [-2.007, 8.11, -5.325], [-6.02, 1.158, -5.325], [-8.027, 4.634, -5.325], [-2.007, 1.158, -5.325], [-4.013, 4.634, -5.325], [-4.013, -2.317, -5.325], [-6.02, -1.158, -4.506], [-8.027, 2.317, -4.506], [-4.013, 2.317, -4.506], [-6.02, 5.793, -4.506], [-8.027, -4.634, -4.506], [-2.007, 5.793, -4.506], [-2.007, -1.158, -4.506], [-6.02, -1.158, -2.048], [-8.027, 2.317, -2.048], [-4.013, 2.317, -2.048], [-6.02, 5.793, -2.048], [-8.027, -4.634, -2.048], [-2.007, 5.793, -2.048], [-2.007, -1.158, -2.048], [-4.013, 0.0, -1.229], [-6.02, 3.476, -1.229], [-2.007, 3.476, -1.229], [-4.013, 6.951, -1.229], [-6.02, -3.476, -1.229], [-8.027, 0.0, -1.229], [-2.007, 10.427, -1.229], [-4.013, 0.0, 1.229], [-6.02, 3.476, 1.229], [-2.007, 3.476, 1.229], [-4.013, 6.951, 1.229], [-6.02, -3.476, 1.229], [-8.027, 0.0, 1.229], [0.0, 0.0, 1.229], [-2.007, 1.158, 2.048], [-4.013, 4.634, 2.048], [-8.027, -2.317, 2.048], [-2.007, 8.11, 2.048], [-4.013, -2.317, 2.048], [-6.02, 1.158, 2.048], [-8.027, 4.634, 2.048], [-2.007, 1.158, 4.506], [-4.013, 4.634, 4.506], [-8.027, -2.317, 4.506], [-2.007, 8.11, 4.506], [-4.013, -2.317, 4.506], [-6.02, 1.158, 4.506], [-8.027, 4.634, 4.506], [-8.027, -4.634, 5.325], [-2.007, 5.793, 5.325], [-6.02, -1.158, 5.325], [-8.027, 2.317, 5.325], [-2.007, -1.158, 5.325], [-4.013, 2.317, 5.325], [-6.02, 5.793, 5.325], [-8.022, -4.611, 7.757], [-2.025, 5.775, 7.754], [-3.983, 2.307, 7.758], [-6.017, -1.112, 7.815], [-6.052, 5.769, 7.82], [-1.972, -1.172, 7.829], [-1.993, 3.474, 8.602], [-6.069, -3.426, 8.666], [-8.016, 2.323, 7.856], [-8.093, -0.018, 8.673], [-5.954, 3.427, 8.687], [0.03, 0.067, 8.69], [-4.02, 6.868, 8.673], [-3.946, 0.032, 8.696], [-1.96, 3.488, 11.103], [-5.861, 0.135, 11.074], [-2.928, 8.618, 11.086], [-6.755, -2.874, 11.083], [-7.102, 5.271, 11.079], [-4.073, 6.009, 11.095], [-7.891, -5.976, 11.104], [-5.158, 2.992, 11.102], [-8.804, -0.378, 11.107], [-3.017, 0.424, 11.089], [-3.967, -2.271, 11.102], [-7.954, 2.351, 11.126], [-8.289, -4.023, 13.208], [-2.272, 5.256, 13.206], [-3.281, 2.351, 13.223], [-7.275, -1.108, 13.262], [-6.29, 1.79, 13.32], [-8.31, 4.087, 13.324], [-1.26, 0.018, 13.275], [-9.294, 1.189, 13.316], [-5.307, 4.68, 13.266], [-4.289, 7.563, 13.319], [-4.279, -0.533, 13.32], [-5.296, -3.434, 13.319], [-8.635, -2.286, 14.458], [-1.613, 1.783, 14.467], [-3.61, 4.095, 14.46], [-2.61, 6.978, 14.507], [-4.61, 1.208, 14.51], [-6.639, -4.594, 14.507], [-6.623, 3.528, 14.521], [-7.618, 0.608, 14.516], [-9.647, 2.928, 14.524], [-5.626, -1.695, 14.518], [-2.606, -1.12, 14.52], [-5.627, 6.403, 14.519], [-1.947, 3.516, 15.76], [-8.969, -0.544, 15.796], [-7.971, -5.749, 15.809], [-4.953, 2.934, 15.803], [-6.971, -2.859, 15.8], [-3.946, 5.827, 15.801], [-2.95, 0.624, 15.804], [-7.968, 2.356, 15.828], [-5.959, 0.038, 15.821], [-2.95, 8.732, 15.827], [-6.961, 5.25, 15.824], [-3.955, -2.277, 15.823], [-9.297, 1.185, 17.138], [-8.306, -4.01, 17.126], [-1.273, 0.039, 17.133], [-4.282, 7.556, 17.135], [-5.284, 4.672, 17.131], [-2.272, 5.242, 17.123], [-3.268, 2.362, 17.123], [-4.276, -0.537, 17.139], [-5.296, -3.434, 17.136], [-8.304, 4.097, 17.138], [-6.28, 1.781, 17.138], [-7.295, -1.122, 17.135], [-2.602, -1.127, 18.485], [-3.614, 4.087, 18.488], [-4.609, 1.201, 18.488], [-5.616, -1.698, 18.488], [-6.62, -4.592, 18.488], [-5.62, 6.408, 18.491], [-6.623, 3.519, 18.489], [-7.629, 0.619, 18.487], [-8.633, -2.277, 18.484], [-1.605, 1.772, 18.481], [-9.632, 2.927, 18.487], [-2.609, 6.983, 18.488], [-2.944, 8.724, 19.771], [-1.939, 3.514, 19.763], [-2.942, 0.618, 19.764], [-3.945, -2.278, 19.769], [-6.958, 5.248, 19.77], [-3.947, 5.829, 19.769], [-4.952, 2.935, 19.768], [-5.952, 0.039, 19.763], [-6.956, -2.858, 19.763], [-7.962, -5.758, 19.764], [-7.961, 2.352, 19.769], [-8.961, -0.544, 19.766], [-4.282, -0.537, 21.046], [-5.28, 4.669, 21.049], [-6.286, 1.772, 21.045], [-7.289, -1.127, 21.045], [-8.293, -4.017, 21.042], [-5.286, -3.444, 21.045], [-8.299, 4.088, 21.045], [-9.304, 1.191, 21.046], [-2.273, 5.255, 21.046], [-3.277, 2.36, 21.045], [-1.277, 0.043, 21.049], [-4.281, 7.569, 21.052], [-2.606, -1.124, 22.401], [-3.614, 4.102, 22.41], [-4.616, 1.205, 22.395], [-5.608, -1.706, 22.395], [-6.612, -4.602, 22.396], [-5.607, 6.402, 22.408], [-6.62, 3.513, 22.397], [-7.634, 0.61, 22.396], [-8.629, -2.279, 22.402], [-1.605, 1.786, 22.398], [-9.639, 2.928, 22.395], [-2.618, 6.981, 22.41]]}}, {"contact_face": "(111)", "contact_strains_percent": [-3.9, -3.9], "area_angstrom2": 55.8, "formula": "C35Ge62Ta42", "electron_barrier_eV": 0.54, "hole_barrier_eV": 0.11, "interface_energy_J_per_m2": 1.32, "k_mesh": [4, 4, 1], "largest_force_eV_per_angstrom": 0.099, "relaxation_settled": true, "thickest_mixed_layer_angstrom": 0.0, "contact_atoms": 77, "contact_atoms_over_3.6_angstrom_from_the_semiconductors": 63, "structure_from_the_learned_potential": {"lattice_angstrom": [[8.027, 0.0, 0.0], [-4.013, 6.951, 0.0], [-2.579, -1.821, 39.706]], "species": ["Ta", "Ta", "Ta", "Ta", "Ta", "Ta", "Ta", "C", "C", "C", "C", "C", "C", "C", "Ta", "Ta", "Ta", "Ta", "Ta", "Ta", "Ta", "Ge", "Ge", "Ge", "Ge", "Ge", "Ge", "Ge", "Ge", "Ge", "Ge", "Ge", "Ge", "Ge", "Ge", "Ge", "Ge", "Ge", "Ge", "Ge", "Ge", "Ge", "Ge", "Ge", "Ge", "Ge", "Ge", "Ge", "Ge", "Ge", "Ge", "Ge", "Ge", "Ge", "Ge", "Ge", "Ge", "Ge", "Ge", "Ge", "Ge", "Ge", "Ge", "Ge", "Ge", "Ge", "Ge", "Ge", "Ge", "Ge", "Ge", "Ge", "Ge", "Ge", "Ge", "Ge", "Ge", "Ge", "Ge", "Ge", "Ge", "Ge", "Ge", "Ta", "Ta", "Ta", "Ta", "Ta", "Ta", "Ta", "C", "C", "C", "C", "C", "C", "C", "Ta", "Ta", "Ta", "Ta", "Ta", "Ta", "Ta", "C", "C", "C", "C", "C", "C", "C", "Ta", "Ta", "Ta", "Ta", "Ta", "Ta", "Ta", "C", "C", "C", "C", "C", "C", "C", "Ta", "Ta", "Ta", "Ta", "Ta", "Ta", "Ta", "C", "C", "C", "C", "C", "C", "C"], "cartesian_positions_angstrom": [[6.022, 1.164, -15.863], [3.725, 3.159, -15.833], [1.43, 5.127, -15.833], [0.873, 2.156, -15.834], [4.314, 6.126, -15.828], [-1.434, 4.154, -15.828], [3.148, 0.162, -15.828], [2.587, 6.448, -14.522], [-0.851, 2.499, -14.522], [4.287, 1.496, -14.522], [-0.315, 5.464, -14.49], [4.885, 4.5, -14.489], [1.45, 0.478, -14.49], [2.008, 3.481, -14.486], [5.444, 2.811, -13.299], [-0.292, 0.842, -13.3], [0.871, 6.793, -13.301], [3.163, 4.796, -13.225], [0.294, 3.826, -13.227], [2.568, 1.826, -13.227], [-2.005, 5.8, -13.124], [6.016, 1.164, -11.189], [4.148, 6.308, -11.091], [-1.52, 3.933, -11.092], [3.38, 0.212, -11.09], [0.754, 2.273, -11.031], [1.58, 5.156, -11.03], [3.656, 3.009, -11.027], [2.021, 3.477, -8.8], [6.023, 1.159, -7.9], [3.899, 0.042, -8.614], [-1.905, 3.556, -8.616], [-3.988, 6.83, -8.612], [0.074, 4.676, -7.765], [4.027, 4.557, -7.761], [1.939, 1.196, -7.763], [2.007, 1.158, -5.325], [0.0, 4.634, -5.325], [6.02, 1.158, -5.325], [4.013, 4.634, -5.325], [4.013, 2.317, -4.506], [2.007, 5.793, -4.506], [0.0, 2.317, -4.506], [-2.007, 5.793, -4.506], [4.013, 2.317, -2.048], [2.007, 5.793, -2.048], [0.0, 2.317, -2.048], [-2.007, 5.793, -2.048], [-2.007, 3.476, -1.229], [-4.013, 6.951, -1.229], [2.007, 3.476, -1.229], [0.0, 6.951, -1.229], [6.02, 3.476, 1.229], [4.013, 6.951, 1.229], [2.007, 3.476, 1.229], [0.0, 6.951, 1.229], [0.0, 4.634, 2.048], [2.007, 1.158, 2.048], [4.013, 4.634, 2.048], [6.02, 1.158, 2.048], [0.0, 4.634, 4.506], [2.007, 1.158, 4.506], [4.013, 4.634, 4.506], [6.02, 1.158, 4.506], [2.007, 5.793, 5.325], [4.013, 2.317, 5.325], [-2.007, 5.793, 5.325], [0.0, 2.317, 5.325], [-2.076, 5.749, 7.764], [0.068, 2.281, 7.764], [1.999, 5.871, 7.764], [-0.097, 6.873, 8.608], [1.984, 3.594, 8.608], [-1.895, 3.432, 8.608], [4.011, 2.316, 7.895], [8.022, 0.0, 8.804], [4.435, 5.272, 11.034], [1.242, 1.202, 11.037], [6.374, 0.475, 11.038], [1.875, 4.119, 11.084], [-1.377, 3.274, 11.083], [-0.483, 6.515, 11.084], [4.018, 2.32, 11.192], [0.002, 4.642, 13.123], [-2.294, 6.614, 13.226], [2.862, 5.645, 13.228], [-0.557, 1.665, 13.228], [5.153, 3.647, 13.298], [4.595, 0.676, 13.3], [2.301, 2.646, 13.302], [0.003, 0.005, 14.488], [-1.69, 4.972, 14.49], [1.138, 5.938, 14.49], [0.561, 3.008, 14.491], [2.862, 0.987, 14.522], [3.437, 3.99, 14.523], [5.749, 1.99, 14.522], [-0.565, 6.281, 15.826], [-1.134, 3.322, 15.826], [1.713, 4.31, 15.827], [4.597, 5.308, 15.834], [1.141, 1.328, 15.833], [6.315, 0.326, 15.833], [4.017, 2.321, 15.862], [-2.288, 6.629, 17.171], [2.874, 5.627, 17.17], [0.004, 4.638, 17.181], [-0.575, 1.657, 17.171], [4.593, 0.664, 17.173], [5.164, 3.649, 17.174], [2.293, 2.65, 17.174], [0.577, 2.981, 18.524], [5.739, 1.993, 18.528], [2.871, 0.995, 18.528], [-1.717, 4.971, 18.524], [3.442, 3.977, 18.528], [0.004, 0.005, 18.526], [1.153, 5.965, 18.523], [1.15, 1.326, 19.853], [6.31, 0.336, 19.853], [-0.569, 6.292, 19.853], [-1.143, 3.315, 19.854], [4.015, 2.322, 19.854], [4.589, 5.299, 19.853], [1.723, 4.307, 19.853], [0.006, 4.637, 21.178], [5.165, 3.643, 21.182], [2.295, 2.65, 21.182], [-2.291, 6.621, 21.177], [2.87, 5.634, 21.182], [-0.57, 1.658, 21.18], [4.59, 0.668, 21.178], [0.573, 2.986, 22.536], [5.736, 1.985, 22.535], [2.867, 0.999, 22.532], [-1.717, 4.965, 22.533], [3.443, 3.976, 22.526], [0.009, 0.006, 22.535], [1.154, 5.964, 22.532]]}, "structure_relaxed_in_r2scan": {"lattice_angstrom": [[8.027, 0.0, 0.0], [-4.013, 6.951, 0.0], [-2.615, -1.821, 39.712]], "species": ["Ta", "Ta", "Ta", "Ta", "Ta", "Ta", "Ta", "C", "C", "C", "C", "C", "C", "C", "Ta", "Ta", "Ta", "Ta", "Ta", "Ta", "Ta", "Ge", "Ge", "Ge", "Ge", "Ge", "Ge", "Ge", "Ge", "Ge", "Ge", "Ge", "Ge", "Ge", "Ge", "Ge", "Ge", "Ge", "Ge", "Ge", "Ge", "Ge", "Ge", "Ge", "Ge", "Ge", "Ge", "Ge", "Ge", "Ge", "Ge", "Ge", "Ge", "Ge", "Ge", "Ge", "Ge", "Ge", "Ge", "Ge", "Ge", "Ge", "Ge", "Ge", "Ge", "Ge", "Ge", "Ge", "Ge", "Ge", "Ge", "Ge", "Ge", "Ge", "Ge", "Ge", "Ge", "Ge", "Ge", "Ge", "Ge", "Ge", "Ge", "Ta", "Ta", "Ta", "Ta", "Ta", "Ta", "Ta", "C", "C", "C", "C", "C", "C", "C", "Ta", "Ta", "Ta", "Ta", "Ta", "Ta", "Ta", "C", "C", "C", "C", "C", "C", "C", "Ta", "Ta", "Ta", "Ta", "Ta", "Ta", "Ta", "C", "C", "C", "C", "C", "C", "C", "Ta", "Ta", "Ta", "Ta", "Ta", "Ta", "Ta", "C", "C", "C", "C", "C", "C", "C"], "cartesian_positions_angstrom": [[6.033, 1.155, -15.894], [3.735, 3.138, -15.871], [1.461, 5.125, -15.868], [0.875, 2.153, -15.873], [4.317, 6.117, -15.875], [-1.408, 4.138, -15.87], [3.165, 0.161, -15.867], [2.616, 6.444, -14.571], [-0.826, 2.49, -14.569], [4.318, 1.486, -14.57], [-0.278, 5.46, -14.552], [4.904, 4.481, -14.554], [1.472, 0.487, -14.551], [2.032, 3.475, -14.526], [5.496, 2.82, -13.36], [-0.252, 0.812, -13.368], [0.89, 6.788, -13.364], [3.195, 4.799, -13.282], [0.321, 3.814, -13.29], [2.622, 1.815, -13.295], [-1.976, 5.794, -13.231], [6.035, 1.173, -11.165], [4.182, 6.35, -11.106], [-1.514, 3.943, -11.112], [3.409, 0.123, -11.115], [0.764, 2.24, -11.062], [1.59, 5.154, -11.063], [3.689, 3.002, -11.06], [2.018, 3.466, -8.795], [6.035, 1.152, -7.906], [3.949, -0.008, -8.624], [-1.955, 3.542, -8.631], [-3.963, 6.876, -8.63], [0.05, 4.632, -7.768], [4.0, 4.591, -7.772], [1.997, 1.19, -7.775], [2.007, 1.158, -5.325], [0.0, 4.634, -5.325], [6.02, 1.158, -5.325], [4.013, 4.634, -5.325], [4.013, 2.317, -4.506], [2.007, 5.793, -4.506], [0.0, 2.317, -4.506], [-2.007, 5.793, -4.506], [4.013, 2.317, -2.048], [2.007, 5.793, -2.048], [0.0, 2.317, -2.048], [-2.007, 5.793, -2.048], [-2.007, 3.476, -1.229], [-4.013, 6.951, -1.229], [2.007, 3.476, -1.229], [0.0, 6.951, -1.229], [6.02, 3.476, 1.229], [4.013, 6.951, 1.229], [2.007, 3.476, 1.229], [0.0, 6.951, 1.229], [0.0, 4.634, 2.048], [2.007, 1.158, 2.048], [4.013, 4.634, 2.048], [6.02, 1.158, 2.048], [0.0, 4.634, 4.506], [2.007, 1.158, 4.506], [4.013, 4.634, 4.506], [6.02, 1.158, 4.506], [2.007, 5.793, 5.325], [4.013, 2.317, 5.325], [-2.007, 5.793, 5.325], [0.0, 2.317, 5.325], [-2.052, 5.796, 7.767], [0.015, 2.288, 7.774], [2.025, 5.838, 7.771], [-0.047, 6.888, 8.626], [1.963, 3.552, 8.625], [-1.936, 3.485, 8.62], [4.004, 2.325, 7.904], [8.021, 0.012, 8.79], [4.442, 5.276, 11.056], [1.255, 1.24, 11.054], [6.359, 0.476, 11.054], [1.848, 4.08, 11.099], [-1.387, 3.358, 11.109], [-0.482, 6.49, 11.105], [4.01, 2.31, 11.159], [-0.016, 4.638, 13.223], [-2.313, 6.619, 13.282], [2.84, 5.634, 13.275], [-0.601, 1.666, 13.287], [5.144, 3.645, 13.357], [4.552, 0.661, 13.352], [2.273, 2.669, 13.362], [-0.011, 0.007, 14.52], [-1.714, 4.973, 14.545], [1.131, 5.952, 14.547], [0.549, 2.995, 14.544], [2.848, 0.991, 14.562], [3.419, 3.989, 14.564], [5.73, 1.995, 14.563], [-0.584, 6.295, 15.863], [-1.143, 3.321, 15.86], [1.718, 4.316, 15.868], [4.574, 5.308, 15.861], [1.146, 1.329, 15.867], [6.314, 0.344, 15.864], [4.015, 2.327, 15.887], [-2.299, 6.623, 17.195], [2.856, 5.632, 17.198], [-0.011, 4.639, 17.2], [-0.586, 1.659, 17.197], [4.578, 0.662, 17.195], [5.156, 3.649, 17.196], [2.278, 2.652, 17.197], [0.536, 2.978, 18.551], [5.699, 1.994, 18.555], [2.84, 0.999, 18.555], [-1.756, 4.973, 18.552], [3.408, 3.975, 18.55], [-0.025, 0.003, 18.55], [1.122, 5.964, 18.556], [1.137, 1.324, 19.854], [6.297, 0.336, 19.85], [-0.582, 6.289, 19.845], [-1.155, 3.315, 19.851], [4.002, 2.323, 19.859], [4.576, 5.296, 19.854], [1.71, 4.306, 19.852], [0.013, 4.637, 21.155], [5.176, 3.638, 21.153], [2.299, 2.648, 21.148], [-2.279, 6.617, 21.149], [2.884, 5.633, 21.153], [-0.568, 1.658, 21.154], [4.594, 0.661, 21.149], [0.564, 2.979, 22.506], [5.719, 1.989, 22.509], [2.855, 0.999, 22.509], [-1.736, 4.963, 22.509], [3.431, 3.973, 22.504], [-0.007, 0.002, 22.507], [1.143, 5.96, 22.508]]}}, {"contact_face": "(111)", "contact_strains_percent": [-3.9, -3.9], "area_angstrom2": 55.8, "formula": "C35Ge62Ta42", "electron_barrier_eV": 0.51, "hole_barrier_eV": 0.14, "interface_energy_J_per_m2": 1.38, "k_mesh": [4, 4, 1], "largest_force_eV_per_angstrom": 0.044, "relaxation_settled": true, "thickest_mixed_layer_angstrom": 0.0, "contact_atoms": 77, "contact_atoms_over_3.6_angstrom_from_the_semiconductors": 63, "structure_from_the_learned_potential": {"lattice_angstrom": [[8.027, 0.0, 0.0], [-4.013, 6.951, 0.0], [0.305, -0.829, 39.633]], "species": ["Ta", "Ta", "Ta", "Ta", "Ta", "Ta", "Ta", "C", "C", "C", "C", "C", "C", "C", "Ta", "Ta", "Ta", "Ta", "Ta", "Ta", "Ta", "Ge", "Ge", "Ge", "Ge", "Ge", "Ge", "Ge", "Ge", "Ge", "Ge", "Ge", "Ge", "Ge", "Ge", "Ge", "Ge", "Ge", "Ge", "Ge", "Ge", "Ge", "Ge", "Ge", "Ge", "Ge", "Ge", "Ge", "Ge", "Ge", "Ge", "Ge", "Ge", "Ge", "Ge", "Ge", "Ge", "Ge", "Ge", "Ge", "Ge", "Ge", "Ge", "Ge", "Ge", "Ge", "Ge", "Ge", "Ge", "Ge", "Ge", "Ge", "Ge", "Ge", "Ge", "Ge", "Ge", "Ge", "Ge", "Ge", "Ge", "Ge", "Ge", "Ta", "Ta", "Ta", "Ta", "Ta", "Ta", "Ta", "C", "C", "C", "C", "C", "C", "C", "Ta", "Ta", "Ta", "Ta", "Ta", "Ta", "Ta", "C", "C", "C", "C", "C", "C", "C", "Ta", "Ta", "Ta", "Ta", "Ta", "Ta", "Ta", "C", "C", "C", "C", "C", "C", "C", "Ta", "Ta", "Ta", "Ta", "Ta", "Ta", "Ta", "C", "C", "C", "C", "C", "C", "C"], "cartesian_positions_angstrom": [[-0.589, 1.672, -15.811], [2.852, 5.643, -15.81], [-2.308, 6.635, -15.81], [-0.016, 4.65, -15.81], [5.137, 3.644, -15.781], [4.563, 0.692, -15.782], [2.294, 2.663, -15.783], [6.284, 0.362, -14.475], [1.144, 1.338, -14.476], [4.562, 5.302, -14.474], [-1.169, 3.308, -14.471], [1.723, 4.324, -14.472], [-0.604, 6.321, -14.47], [3.997, 2.333, -14.416], [-0.018, 0.016, -13.255], [1.118, 5.977, -13.255], [0.564, 3.002, -13.257], [-1.733, 4.971, -13.252], [5.728, 1.991, -13.151], [3.426, 4.007, -13.153], [2.831, 1.006, -13.15], [-0.004, 4.645, -11.11], [4.513, 0.524, -11.071], [5.308, 3.684, -11.066], [2.179, 2.792, -11.07], [2.815, 5.772, -11.045], [-2.406, 6.539, -11.047], [-0.451, 1.637, -11.043], [-3.995, 6.942, -8.849], [0.002, 4.637, -7.919], [4.092, 0.084, -8.614], [5.92, 3.495, -8.614], [2.043, 3.376, -8.612], [6.09, 1.18, -7.764], [2.008, 1.098, -7.759], [3.968, 4.668, -7.76], [2.007, 1.158, -5.325], [0.0, 4.634, -5.325], [6.02, 1.158, -5.325], [4.013, 4.634, -5.325], [4.013, 2.317, -4.506], [2.007, 5.793, -4.506], [0.0, 2.317, -4.506], [-2.007, 5.793, -4.506], [4.013, 2.317, -2.048], [2.007, 5.793, -2.048], [0.0, 2.317, -2.048], [-2.007, 5.793, -2.048], [-2.007, 3.476, -1.229], [-4.013, 6.951, -1.229], [2.007, 3.476, -1.229], [0.0, 6.951, -1.229], [6.02, 3.476, 1.229], [4.013, 6.951, 1.229], [2.007, 3.476, 1.229], [0.0, 6.951, 1.229], [0.0, 4.634, 2.048], [2.007, 1.158, 2.048], [4.013, 4.634, 2.048], [6.02, 1.158, 2.048], [0.0, 4.634, 4.506], [2.007, 1.158, 4.506], [4.013, 4.634, 4.506], [6.02, 1.158, 4.506], [2.007, 5.793, 5.325], [4.013, 2.317, 5.325], [-2.007, 5.793, 5.325], [0.0, 2.317, 5.325], [3.951, 2.295, 7.763], [2.052, 5.755, 7.765], [0.003, 2.377, 7.763], [4.112, -0.019, 8.612], [5.945, 3.399, 8.608], [7.992, 0.099, 8.613], [-2.009, 5.795, 7.914], [1.997, 3.473, 8.845], [3.19, 4.688, 11.047], [2.457, 1.868, 11.046], [0.38, 3.91, 11.045], [5.511, 2.979, 11.064], [-0.182, 0.716, 11.064], [0.705, 6.778, 11.065], [-2.004, 5.8, 11.113], [2.576, 6.454, 13.156], [4.287, 1.518, 13.154], [-0.845, 2.503, 13.155], [4.882, 4.482, 13.254], [-0.29, 5.488, 13.251], [1.427, 0.503, 13.253], [2.005, 3.49, 13.253], [6.019, 1.173, 14.418], [4.281, 6.134, 14.47], [3.16, 0.198, 14.469], [-1.42, 4.138, 14.469], [3.731, 3.146, 14.473], [1.441, 5.155, 14.474], [0.846, 2.167, 14.474], [0.868, 6.811, 15.782], [5.455, 2.814, 15.782], [-0.301, 0.84, 15.781], [-2.005, 5.806, 15.807], [3.155, 4.812, 15.809], [0.286, 3.819, 15.808], [2.581, 1.832, 15.808], [4.88, 4.478, 17.132], [-0.284, 5.482, 17.133], [1.428, 0.508, 17.132], [-0.858, 2.495, 17.135], [2.58, 6.467, 17.135], [4.301, 1.504, 17.135], [2.008, 3.489, 17.144], [3.154, 0.181, 18.489], [6.021, 1.171, 18.484], [3.732, 3.159, 18.49], [1.432, 5.146, 18.49], [0.86, 2.163, 18.49], [-1.43, 4.151, 18.489], [4.301, 6.136, 18.489], [-2.006, 5.807, 19.814], [0.858, 6.801, 19.816], [2.582, 1.837, 19.816], [0.288, 3.82, 19.817], [-0.286, 0.839, 19.814], [5.45, 2.826, 19.815], [3.155, 4.814, 19.816], [4.302, 1.503, 21.148], [-0.858, 2.493, 21.142], [4.877, 4.48, 21.142], [2.578, 6.466, 21.141], [2.009, 3.489, 21.143], [-0.287, 5.474, 21.143], [1.436, 0.511, 21.141], [3.154, 0.18, 22.496], [6.022, 1.171, 22.496], [3.73, 3.159, 22.496], [1.43, 5.149, 22.499], [0.869, 2.168, 22.498], [-1.432, 4.143, 22.498], [4.302, 6.138, 22.486]]}, "structure_relaxed_in_r2scan": {"lattice_angstrom": [[8.027, 0.0, 0.0], [-4.013, 6.951, 0.0], [0.286, -0.709, 39.741]], "species": ["Ta", "Ta", "Ta", "Ta", "Ta", "Ta", "Ta", "C", "C", "C", "C", "C", "C", "C", "Ta", "Ta", "Ta", "Ta", "Ta", "Ta", "Ta", "Ge", "Ge", "Ge", "Ge", "Ge", "Ge", "Ge", "Ge", "Ge", "Ge", "Ge", "Ge", "Ge", "Ge", "Ge", "Ge", "Ge", "Ge", "Ge", "Ge", "Ge", "Ge", "Ge", "Ge", "Ge", "Ge", "Ge", "Ge", "Ge", "Ge", "Ge", "Ge", "Ge", "Ge", "Ge", "Ge", "Ge", "Ge", "Ge", "Ge", "Ge", "Ge", "Ge", "Ge", "Ge", "Ge", "Ge", "Ge", "Ge", "Ge", "Ge", "Ge", "Ge", "Ge", "Ge", "Ge", "Ge", "Ge", "Ge", "Ge", "Ge", "Ge", "Ta", "Ta", "Ta", "Ta", "Ta", "Ta", "Ta", "C", "C", "C", "C", "C", "C", "C", "Ta", "Ta", "Ta", "Ta", "Ta", "Ta", "Ta", "C", "C", "C", "C", "C", "C", "C", "Ta", "Ta", "Ta", "Ta", "Ta", "Ta", "Ta", "C", "C", "C", "C", "C", "C", "C", "Ta", "Ta", "Ta", "Ta", "Ta", "Ta", "Ta", "C", "C", "C", "C", "C", "C", "C"], "cartesian_positions_angstrom": [[-0.568, 1.6, -15.89], [2.872, 5.559, -15.894], [-2.28, 6.557, -15.888], [0.008, 4.572, -15.896], [5.172, 3.579, -15.884], [4.591, 0.606, -15.883], [2.301, 2.598, -15.883], [6.298, 0.271, -14.582], [1.147, 1.263, -14.584], [4.573, 5.228, -14.578], [-1.152, 3.231, -14.566], [1.726, 4.244, -14.568], [-0.595, 6.238, -14.571], [4.008, 2.252, -14.546], [-0.017, -0.062, -13.358], [1.111, 5.909, -13.355], [0.576, 2.924, -13.344], [-1.745, 4.883, -13.35], [5.723, 1.915, -13.294], [3.424, 3.913, -13.303], [2.839, 0.927, -13.295], [0.003, 4.594, -11.14], [4.457, 0.463, -11.122], [5.402, 3.498, -11.129], [2.258, 2.833, -11.121], [2.811, 5.699, -11.117], [-2.392, 6.446, -11.117], [-0.417, 1.523, -11.115], [-3.985, 6.995, -8.779], [0.023, 4.64, -7.884], [4.093, 0.064, -8.628], [5.964, 3.498, -8.64], [2.062, 3.43, -8.646], [6.078, 1.187, -7.764], [2.026, 1.144, -7.775], [4.005, 4.698, -7.786], [2.007, 1.158, -5.325], [0.0, 4.634, -5.325], [6.02, 1.158, -5.325], [4.013, 4.634, -5.325], [4.013, 2.317, -4.506], [2.007, 5.793, -4.506], [0.0, 2.317, -4.506], [-2.007, 5.793, -4.506], [4.013, 2.317, -2.048], [2.007, 5.793, -2.048], [0.0, 2.317, -2.048], [-2.007, 5.793, -2.048], [-2.007, 3.476, -1.229], [-4.013, 6.951, -1.229], [2.007, 3.476, -1.229], [0.0, 6.951, -1.229], [6.02, 3.476, 1.229], [4.013, 6.951, 1.229], [2.007, 3.476, 1.229], [0.0, 6.951, 1.229], [0.0, 4.634, 2.048], [2.007, 1.158, 2.048], [4.013, 4.634, 2.048], [6.02, 1.158, 2.048], [0.0, 4.634, 4.506], [2.007, 1.158, 4.506], [4.013, 4.634, 4.506], [6.02, 1.158, 4.506], [2.007, 5.793, 5.325], [4.013, 2.317, 5.325], [-2.007, 5.793, 5.325], [0.0, 2.317, 5.325], [3.958, 2.28, 7.762], [2.015, 5.72, 7.784], [-0.019, 2.324, 7.774], [4.071, -0.031, 8.637], [5.941, 3.404, 8.626], [7.972, 0.037, 8.643], [-2.028, 5.78, 7.883], [1.981, 3.42, 8.777], [3.203, 4.714, 11.11], [2.415, 1.941, 11.11], [0.378, 3.969, 11.111], [5.572, 2.998, 11.118], [-0.255, 0.633, 11.117], [0.615, 6.915, 11.124], [-2.014, 5.821, 11.134], [2.59, 6.5, 13.295], [4.305, 1.547, 13.286], [-0.838, 2.534, 13.288], [4.904, 4.504, 13.347], [-0.267, 5.53, 13.343], [1.425, 0.538, 13.338], [2.018, 3.524, 13.351], [6.02, 1.21, 14.538], [4.289, 6.169, 14.56], [3.153, 0.23, 14.559], [-1.417, 4.174, 14.563], [3.73, 3.191, 14.574], [1.442, 5.184, 14.57], [0.854, 2.198, 14.576], [0.843, 6.833, 15.875], [5.437, 2.855, 15.874], [-0.3, 0.863, 15.875], [-2.02, 5.84, 15.888], [3.142, 4.853, 15.886], [0.269, 3.856, 15.88], [2.57, 1.861, 15.882], [4.87, 4.511, 17.209], [-0.286, 5.51, 17.21], [1.427, 0.55, 17.211], [-0.859, 2.533, 17.208], [2.575, 6.509, 17.209], [4.301, 1.544, 17.211], [2.003, 3.523, 17.209], [3.181, 0.21, 18.562], [6.043, 1.202, 18.569], [3.752, 3.194, 18.572], [1.464, 5.185, 18.565], [0.883, 2.197, 18.57], [-1.413, 4.19, 18.571], [4.325, 6.172, 18.566], [-2.009, 5.848, 19.87], [0.854, 6.837, 19.869], [2.578, 1.872, 19.864], [0.283, 3.854, 19.862], [-0.29, 0.879, 19.869], [5.447, 2.865, 19.863], [3.15, 4.851, 19.866], [4.271, 1.549, 21.164], [-0.893, 2.54, 21.171], [4.836, 4.518, 21.167], [2.549, 6.508, 21.16], [1.976, 3.53, 21.166], [-0.313, 5.512, 21.161], [1.405, 0.554, 21.162], [3.147, 0.219, 22.525], [6.013, 1.208, 22.522], [3.725, 3.194, 22.524], [1.43, 5.191, 22.524], [0.86, 2.201, 22.522], [-1.44, 4.193, 22.523], [4.298, 6.179, 22.524]]}}], "notes_on_the_results": {"notes": ["the search could add or remove atoms at the chemical potentials given, as if from a reservoir, and the interface energy includes what that gained; had the two crystals been their only source, with pure elements left over, the same cells would give 2.05 J/m², or less if those elements reacted in turn"]}, "run_times": ["structure search with the learned potential PET-MAD, 3 runs (139 to 240 atoms): 470 to 1,092 s each on 16 vCPUs (AMD EPYC, Intel Xeon).", "r²SCAN relaxation in our DFT code (240 atoms): 412 s on 60 vCPUs (AMD EPYC).", "r²SCAN single point in our DFT code (240 atoms): 810 s on 60 vCPUs (AMD EPYC).", "r²SCAN relaxation in our DFT code, 2 runs (139 atoms): 184 to 309 s each on 16 vCPUs (AMD EPYC).", "r²SCAN single point in our DFT code, 2 runs (139 atoms): 195 to 206 s each on 16 vCPUs (AMD EPYC)."]}